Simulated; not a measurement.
{"material": "amorphous Lu₀.₈Al₀.₂O₁.₅ on GaN", "family": "amorphous insulators on GaN and silicon carbide", "design": {"channel": "GaN", "host": "Lu", "guest": "Al", "share": 0.2, "nitrogen": 0}, "what": "one cell of amorphous Lu₀.₈Al₀.₂O₁.₅", "formula": "Al8Lu32O60", "method": "Quenched from the melt with the learned potential PET-MAD, which also gave the vibrations, and relaxed with its cell in r²SCAN (our DFT code). The gap with vibrations is from one snapshot, so its difference from the gap at rest is noisy. A gap is at Γ. It passes over one filled level for every 20 anions, and up to as many empty ones that are spread over fewer than ten atoms. The optical permittivity is from r²SCAN in VASP.", "check_against_measurements": {"summary": "Barriers for holes were compared with 18 photoemission values from three groups, mostly of simple oxides on GaN. A change of insulator within one group's values was 0.63 eV off, against 1.03 eV for predicting no change, but among the metal oxides alone it was hardly better than predicting no change. Barriers for electrons failed the same check (1.6 eV off, no better than no change), and oxynitrides, the interface's own dipole and the other properties are unchecked.", "properties": {"barrier for holes": {"bar": "missed, with an error in a change of 0.63 eV, where 0.5 was allowed and predicting no change gives 1.03", "least_change_taken_as_resolved": "0.65 eV"}}, "failed": {"barrier for electrons": "an error in a change of 1.63 eV, against a bar of 0.50 and 1.60 for predicting no change"}}, "known_limit": "Against 12 measured cases on GaN and SiC, ten of this method's conduction edges were within about 0.8 eV, as often high as low. MgO's was about 3 eV too low, and that of an oxide of Al and Ti 1.5 eV too high. So a change in the barrier for electrons between insulators was no better than predicting none.", "caveats": ["By our own rule, a cell is partly crystallised if its cations' strongest Bragg peak is over half a perfect crystal's. Glassy ones have 0.15 to 0.4 of it, and some lie between.", "The hybrid's gaps of these glasses can miss those of real films by about 2 eV either way. Silica's is 9.9 eV against a measured 8.9 (Afanas'ev and Stesmans, 2000), and MgO's barriers on GaN are 2.3 eV for holes and 0.1 for electrons, against a measured 1.2 and 2.8 (Supardan and colleagues, 2019)."], "quench_ps": 13.8, "partly_crystallised": false, "density_g_cm3": 8.231, "optical_permittivity_zz": 3.471, "gap_ev": {"r2scan": 3.689, "hse06": 4.817, "dielectric_dependent_pbe0": 5.906, "dielectric_dependent_pbe0_with_vibrations": 5.614}, "cations": {"Al": {"anions_around": 4.25, "median_bond_angstrom": 1.786}, "Lu": {"anions_around": 6.125, "median_bond_angstrom": 2.234}}, "largest_force_left_ev_angstrom": 0.036, "structure_from_learned_potential": {"lattice_angstrom": [[11.092, 0.0, 0.0], [0.0, 11.092, 0.0], [0.0, 0.0, 11.092]], "sites_fractional": [["O", 0.8337, 0.7891, 0.7359], ["Lu", 0.5428, 0.3538, 0.4869], ["O", 0.9449, 0.7709, 0.0131], ["O", 0.79, 0.5592, 0.8764], ["Lu", 0.1672, 0.3946, 0.4745], ["Lu", 0.6308, 0.2634, 0.0391], ["O", 0.5674, 0.501, 0.622], ["Lu", 0.3661, 0.2874, 0.2041], ["O", 0.4236, 0.8596, 0.9305], ["O", 0.746, 0.3453, 0.5149], ["Lu", 0.8244, 0.1641, 0.8198], ["O", 0.3364, 0.6803, 0.5402], ["Lu", 0.7699, 0.9245, 0.599], ["O", 0.6811, 0.0795, 0.5107], ["O", 0.8483, 0.517, 0.3857], ["Al", 0.8687, 0.9255, 0.2946], ["Lu", 0.8539, 0.1853, 0.5059], ["Lu", 0.598, 0.5162, 0.1803], ["O", 0.9009, 0.9673, 0.4481], ["Lu", 0.3067, 0.2549, 0.7494], ["O", 0.5745, 0.4345, 0.0012], ["O", 0.1794, 0.1122, 0.069], ["Lu", 0.3611, 0.5843, 0.35], ["Al", 0.8734, 0.6902, 0.1367], ["O", 0.26, 0.3536, 0.0359], ["O", 0.9159, 0.7773, 0.2633], ["O", 0.8183, 0.5506, 0.6274], ["O", 0.4663, 0.9186, 0.6661], ["O", 0.2234, 0.2564, 0.3432], ["Lu", 0.3895, 0.512, 0.9856], ["Lu", 0.0482, 0.4112, 0.7456], ["O", 0.0441, 0.5418, 0.5238], ["Al", 0.8849, 0.4448, 0.5266], ["O", 0.6715, 0.3375, 0.2197], ["O", 0.9357, 0.033, 0.9166], ["O", 0.2177, 0.0103, 0.3571], ["O", 0.5076, 0.6237, 0.8342], ["O", 0.4365, 0.9829, 0.42], ["O", 0.0333, 0.474, 0.9387], ["Lu", 0.1432, 0.692, 0.6091], ["Lu", 0.6883, 0.5981, 0.4919], ["Lu", 0.6194, 0.4517, 0.8079], ["Al", 0.1403, 0.2526, 0.0032], ["O", 0.2593, 0.681, 0.7729], ["O", 0.2282, 0.6136, 0.029], ["O", 0.4737, 0.2234, 0.3559], ["Lu", 0.5855, 0.0671, 0.3361], ["O", 0.4156, 0.7717, 0.3167], ["Lu", 0.0105, 0.631, 0.354], ["Lu", 0.0764, 0.9334, 0.0674], ["O", 0.3589, 0.4363, 0.4804], ["O", 0.0452, 0.3011, 0.1272], ["O", 0.9881, 0.328, 0.568], ["O", 0.7234, 0.6608, 0.1736], ["O", 0.9207, 0.0822, 0.6658], ["O", 0.2455, 0.896, 0.1478], ["O", 0.4032, 0.4705, 0.1912], ["Lu", 0.3286, 0.1373, 0.4695], ["Al", 0.5268, 0.7409, 0.9392], ["O", 0.4641, 0.1812, 0.0813], ["O", 0.8741, 0.3466, 0.7973], ["O", 0.4965, 0.6635, 0.0767], ["Al", 0.3386, 0.913, 0.2786], ["O", 0.4698, 0.9685, 0.192], ["O", 0.6409, 0.2363, 0.841], ["Lu", 0.363, 0.0162, 0.0308], ["O", 0.6601, 0.7845, 0.5103], ["Al", 0.8602, 0.6347, 0.7517], ["Lu", 0.1144, 0.6915, 0.9054], ["O", 0.9292, 0.2326, 0.3376], ["Lu", 0.862, 0.3711, 0.2237], ["O", 0.2204, 0.4169, 0.667], ["O", 0.1712, 0.5241, 0.3123], ["O", 0.3635, 0.0836, 0.8338], ["Lu", 0.4711, 0.8181, 0.5074], ["O", 0.4502, 0.2171, 0.614], ["O", 0.1558, 0.8952, 0.8941], ["Lu", 0.3817, 0.5419, 0.6763], ["O", 0.8188, 0.3316, 0.0331], ["Lu", 0.8092, 0.881, 0.8999], ["O", 0.1002, 0.774, 0.4425], ["O", 0.1223, 0.2363, 0.8443], ["O", 0.0188, 0.6196, 0.7522], ["O", 0.1431, 0.8863, 0.6586], ["O", 0.7161, 0.9448, 0.2565], ["Lu", 0.317, 0.8721, 0.7763], ["Lu", 0.0916, 0.9527, 0.4886], ["Lu", 0.1302, 0.4833, 0.1209], ["Lu", 0.5906, 0.8113, 0.1748], ["O", 0.5566, 0.5366, 0.3715], ["Al", 0.8779, 0.4352, 0.9317], ["O", 0.9704, 0.0081, 0.2075], ["O", 0.6542, 0.8256, 0.9891], ["O", 0.7114, 0.0034, 0.7754], ["O", 0.9531, 0.5535, 0.1667], ["Lu", 0.5373, 0.086, 0.7331], ["Lu", 0.0847, 0.0458, 0.7697], ["O", 0.1956, 0.1273, 0.6118], ["Lu", 0.0826, 0.1554, 0.2519], ["O", 0.4158, 0.4037, 0.8148]]}, "structure_after_r2scan": {"lattice_angstrom": [[11.018, -0.2, -0.031], [-0.2, 11.03, -0.09], [-0.031, -0.09, 11.251]], "sites_fractional": [["O", 0.8352, 0.7862, 0.7363], ["Lu", 0.5427, 0.3571, 0.4868], ["O", 0.9441, 0.7682, 0.0125], ["O", 0.7912, 0.557, 0.8728], ["Lu", 0.1641, 0.3922, 0.4742], ["Lu", 0.6263, 0.2633, 0.0316], ["O", 0.5688, 0.5051, 0.6219], ["Lu", 0.3644, 0.2839, 0.2013], ["O", 0.4225, 0.8581, 0.9345], ["O", 0.7459, 0.3427, 0.5093], ["Lu", 0.8281, 0.1632, 0.8276], ["O", 0.3353, 0.6773, 0.5377], ["Lu", 0.7741, 0.9249, 0.6059], ["O", 0.6743, 0.0772, 0.5294], ["O", 0.8489, 0.5182, 0.3836], ["Al", 0.8679, 0.9263, 0.2969], ["Lu", 0.8563, 0.1861, 0.5096], ["Lu", 0.6002, 0.5172, 0.1803], ["O", 0.9007, 0.9767, 0.4472], ["Lu", 0.3083, 0.2504, 0.745], ["O", 0.5765, 0.4358, 0.9991], ["O", 0.179, 0.1129, 0.0735], ["Lu", 0.3628, 0.5795, 0.3502], ["Al", 0.8739, 0.6915, 0.1374], ["O", 0.2583, 0.3549, 0.0375], ["O", 0.9242, 0.7822, 0.2606], ["O", 0.8207, 0.5513, 0.6233], ["O", 0.4727, 0.912, 0.6668], ["O", 0.2233, 0.2563, 0.3414], ["Lu", 0.3905, 0.5086, 0.9854], ["Lu", 0.0524, 0.4084, 0.7486], ["O", 0.0452, 0.5413, 0.5178], ["Al", 0.8875, 0.4472, 0.5231], ["O", 0.6736, 0.3395, 0.2096], ["O", 0.9393, 0.0295, 0.9186], ["O", 0.2126, 0.0079, 0.3589], ["O", 0.5099, 0.624, 0.8362], ["O", 0.4315, 0.9828, 0.4248], ["O", 0.033, 0.4772, 0.9384], ["Lu", 0.1445, 0.6935, 0.6087], ["Lu", 0.6929, 0.6014, 0.4909], ["Lu", 0.6177, 0.4514, 0.8055], ["Al", 0.1394, 0.249, 0.0047], ["O", 0.2618, 0.681, 0.7708], ["O", 0.2325, 0.6131, 0.0258], ["O", 0.4762, 0.2242, 0.3523], ["Lu", 0.5847, 0.0668, 0.3459], ["O", 0.4134, 0.7713, 0.3155], ["Lu", 0.0137, 0.6332, 0.3519], ["Lu", 0.0704, 0.9296, 0.071], ["O", 0.358, 0.4342, 0.4793], ["O", 0.0422, 0.2993, 0.1251], ["O", 0.9858, 0.3299, 0.5716], ["O", 0.7226, 0.6696, 0.1763], ["O", 0.9226, 0.0803, 0.6696], ["O", 0.2398, 0.8931, 0.1515], ["O", 0.4051, 0.4688, 0.1906], ["Lu", 0.3264, 0.1415, 0.4649], ["Al", 0.526, 0.7422, 0.9417], ["O", 0.4575, 0.1808, 0.0755], ["O", 0.8737, 0.3463, 0.7925], ["O", 0.4973, 0.6621, 0.0759], ["Al", 0.334, 0.9123, 0.2813], ["O", 0.4662, 0.9735, 0.1974], ["O", 0.6403, 0.2347, 0.8361], ["Lu", 0.357, 0.0118, 0.0316], ["O", 0.6626, 0.786, 0.5111], ["Al", 0.8631, 0.6319, 0.7499], ["Lu", 0.12, 0.6902, 0.9049], ["O", 0.9323, 0.2412, 0.3419], ["Lu", 0.8633, 0.3691, 0.2193], ["O", 0.2219, 0.4129, 0.6645], ["O", 0.1705, 0.5242, 0.3098], ["O", 0.3591, 0.0784, 0.8245], ["Lu", 0.4728, 0.817, 0.5063], ["O", 0.4506, 0.2203, 0.61], ["O", 0.1595, 0.8968, 0.9016], ["Lu", 0.3821, 0.5439, 0.6774], ["O", 0.8209, 0.3224, 0.0231], ["Lu", 0.8092, 0.8763, 0.8998], ["O", 0.0907, 0.7797, 0.4519], ["O", 0.1229, 0.2342, 0.8469], ["O", 0.0216, 0.6166, 0.7507], ["O", 0.1468, 0.8885, 0.6646], ["O", 0.7121, 0.9422, 0.2702], ["Lu", 0.3225, 0.876, 0.7773], ["Lu", 0.0912, 0.9611, 0.4989], ["Lu", 0.1303, 0.4858, 0.1186], ["Lu", 0.5846, 0.8144, 0.1771], ["O", 0.5591, 0.5356, 0.3713], ["Al", 0.8769, 0.4336, 0.9275], ["O", 0.9579, 0.013, 0.2006], ["O", 0.6541, 0.8317, 0.9947], ["O", 0.7131, 0.0008, 0.7789], ["O", 0.9501, 0.5538, 0.1645], ["Lu", 0.5462, 0.0881, 0.7177], ["Lu", 0.0859, 0.0407, 0.7779], ["O", 0.1929, 0.1307, 0.6049], ["Lu", 0.0769, 0.1579, 0.2507], ["O", 0.4156, 0.4032, 0.8128]]}, "run_times": ["r²SCAN and HSE06 on the channel's crystal in our DFT code (4 atoms): 11 s on 16 vCPUs (Intel Xeon).", "melt, quench and vibrations of the glass with PET-MAD, 6 runs (100 atoms): 1,781 to 4,640 s each on 4 vCPUs (AMD EPYC).", "r²SCAN relaxation of the glass in our DFT code, 6 runs (100 atoms): 194 to 373 s each on 16 vCPUs (Intel Xeon).", "levels of the glass in our DFT code, once with HSE06 and twice with dielectric-dependent PBE0, 6 runs (100 atoms): 398 to 687 s each on 16 vCPUs (AMD EPYC, Intel Xeon).", "melt and quench of the insulator on the channel with PET-MAD, 10 runs (287 atoms): 598 to 5,746 s each on 16 vCPUs (AMD EPYC, Intel Xeon).", "r²SCAN relaxation of the stack in our DFT code, 10 runs (377 atoms): 467 to 1,659 s each on 16 vCPUs (AMD EPYC, Intel Xeon)."]}